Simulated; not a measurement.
{"formula": "FeRhGe", "space_group": "P4/nmm", "property": "altermagnetism and spin splitting", "method": {"name": "r²SCAN", "program": "dft", "known_error": "Its classing of a given order agreed with a second analysis for all 137 antiferromagnets in our tests, so it is as sure as the calculated order and structure."}, "notes": ["The remaining notes are on the crystal's structure and ground state.", "r²SCAN puts the magnetic metals Cr, Fe and Co too low in energy beside many of their compounds, so one that has been made can seem unstable, most of all where that element is among its competing phases.", "r²SCAN can give a metal moments that are too large, or that the real one lacks, and can choose the wrong order."], "structure": {"origin_choice": 2, "cell": {"a": 3.557, "c": 6.442}, "sites": [["Fe", "2a", 0.75, 0.25, 0], ["Rh", "2c", 0.25, 0.25, 0.3465], ["Ge", "2c", 0.25, 0.25, 0.7214]], "relaxed_in": "r²SCAN", "starting_structure": "a calculated one from the Alexandria database"}, "values": {"is_altermagnet": false, "largest_spin_moment_within_a_sphere_μB": 2.83}, "ground_state": {"method": "r²SCAN", "program": "dft", "energy_above_hull_meV_per_atom": 36, "magnetic_order": "antiferromagnetic"}, "notes_on_the_results": {"notes": ["In the calculated order, spins are parallel out to 5.62 Å, and opposed in all of the Fe–Fe pairs at 6.44 Å and in all at 6.92 Å. The real crystal's pattern can be another.", "It isn't an altermagnet, since a translation takes one spin's atoms to the other's, which makes the two spins' bands the same at every k-point. None of the orders that were searched is one."]}}